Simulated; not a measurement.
{"film": "Mo", "face": "Mo(321)", "precursor": "MoF6", "co_reactants": ["HCOOH"], "about": "A calculated cycle of thermal atomic layer deposition (ALD), in growth on one face of the film itself, so it says nothing of nucleation on another material. Its values are calculated, and use a measurement only where they say so. The precursor and the process may never have been tried, and volatility wasn't calculated. * marks an adsorbed species, (g) a gas and (s) a solid. Formulas show which atoms are joined, and no multiple bonds.", "caveat": "In rev-vdW-DF2's tests of this slab with Cl, CO and an adatom, a finer k-mesh than the energies' moved an energy of adsorption by up to 0.02 eV (0.9%), a wider cell (where the site was the same) by 0.010 eV (0.5%), and more held layers by 0.007 eV (0.4%), where the percentages are of those energies' mean size.", "series": ["Thermal ALD on Mo(321) with HCOOH, in which the metal's precursor changes", "Thermal ALD on Mo(321) from MoF6, in which the co-reactant changes", "Thermal ALD from MoF6 and HCOOH, in which the film or its face changes"], "conditions": "MoF6 at 10 Pa for 2 s, then HCOOH at 100 Pa for 10 s, each followed by 5 s in vacuum.", "method": {"slab": "The slab was cut from the crystal at rev-vdW-DF2's lattice (a = 3.149 Å), and is 8.2 Å thick, with its lowest 45% of atoms held. It has narrow (110) terraces, between close-packed steps.", "dft": "Plane-wave PAW DFT in our DFT code. Each adsorbed fragment and each step was calculated alone on a slab about 11 to 14 Å wide. Learned potentials proposed poses and paths, and rev-vdW-DF2 gave the structures and the adsorbates' harmonic vibrations. r²SCAN+rVV10, optB88-vdW and RPBE are single points on those. optB88-vdW is close kin to rev-vdW-DF2, so their agreement shows little. RPBE has no dispersion, and can leave a molecule unbound on those structures, which acts as a false barrier to its landing, so its kinetics means little for bulky precursors.", "network": "The steps were listed by rule: the loss of each ligand, the scissions of small fragments, chosen transfers of H and of ligands, and the ways to volatile products. A step outside that list may be faster. A metal complex or silane that any of our cycles doses is taken only in the pose in which it lands, even where a step makes it on the face. Some have a form that is lower by 0.2 to about 2 eV, so such a step can be far too slow. No step here joins C* to C2*, which can matter. ", "rates": "Harmonic transition-state theory, on the adsorbates' own modes less a saddle's lowest, with those under 50 cm⁻¹ raised to that, and ideal gases with their full entropy. There's no tunnelling, and equivalent paths count once. Diffusion and a molecule's landing in its adsorbed state are assumed to have no barrier. An atom joins or leaves a solid, with no barrier, as a bare adatom. On a flat face a lone one usually lies well above the solid, so the last ligand may leave more easily at a real step or island. A metal atom can also do so with one of the face's O, as at a kink, and in a further run with one halogen. Either can give etching, which may or may not be real. Where DFT's layers of a compound film's own elements, or of Al or Zn, gather into islands, atoms also pass straight between those and the solids, which can speed etching as well as growth, though a step's values are a lone adatom's. Other atoms first have to leave theirs.", "simulation": "Our own mean-field rate equations, with 15 sites a nm² and nothing fitted to measurements, ran from the clean face for up to 100 cycles. Residues can go on building up for thousands, so even a growth that isn't marked as still changing may later fall, or stop. By-products never return, one with a metal, Si or B but no C or H leaves no faster than its vapour pressure in that functional allows (where it isn't also a reactant, and the calculated solids and 100 Pa of O2 can make it up; RPBE's is often many powers of ten above the others', and can give false etching), and the face keeps its structure. In a cycle, residues stay on top and block the face, and a solid that their chemical potentials favour is only noted. The precursor was also run by itself, on the steps that all its cycles on this face share, and once more with its metal's carbides, nitrides, oxides and phosphides free to grow and one atomic layer of the film within reach. Any carbon of its own can also become graphite, with no barrier, in a third such run, and in no other. In those three its own O, and its N except on a nitride, are crowded as its other fragments are. No other solid has a surface of its own, so the model can miss the growth of an oxide that ends a real window. The cycles ended sooner only where they repeated exactly, or were very slow to integrate. Any others are marked as still changing if their deposit varied by over 5% plus 0.005 atoms a nm² in the last 30, unless they swing. A swing's mean can depend on the time steps. Bare foreign adatoms that are under 1e-20 a site name no solid, unless the face also holds islands of them, or bare carbon chains.", "crowding": "A fragment's binding weakens as in DFT's layers of it, or of one with the same two or more atoms other than H, and steeply beyond the densest, which a small cell can make too sharp for a large ligand. Any other, and NH3, is raised by the layer's spreading pressure times its van der Waals footprint, and if it's volatile by at most its binding. Any attraction in DFT's layers is left out, unless single atoms gather into islands. A gas with a calculated vapour pressure counts as volatile above 1e-4 Pa, a sharp switch that can itself start or stop the growth. Only this cycle's own layers lend their curves, so another cycle on this face may crowd the same fragment differently. A molecule that may lie on top of the layer takes almost no room, so one that evaporates slowly can pile up past a layer. A metal complex's saddle is raised as its reactants are, and any other by the mean of its two sides. There are no hydrogen bonds between unlike species, so NH3 and H2O are hindered too much. In 5678 of our rev-vdW-DF2 calculations of a fragment or a saddle in a layer of another, made after this rule was chosen, the mean rise was 0.52 eV, and 0.80 eV by this rule, whose mean error was 0.50 eV (77% of the rises' mean size). 40% of those layers were of O, CO, Cl or F, and 75% on pure metals. A full layer can jam, since a step's products need their whole size in it, which can give a false lack of growth. Growth can be very sensitive to those sizes: making one residue 7% smaller cut one cycle's a hundredfold, and giving fragments that differ only in H their own sizes, in place of one, moved some onsets by over 200 K, in several functionals alike. The model also assumes that H crowds only H, that bare metal atoms crowd only each other, that a co-reactant's own O, N, halogen, Si, B, Al or Zn species crowd only each other (but for O beside a halide or oxide precursor), and that all the rest crowd each other. In DFT's layers those groups do crowd each other. The assumption stands in for a real layer's defects and for reactions on top of it, so the groups' amounts can add up to more than a real face holds. One further run has a single group."}, "checks_against_measurements": ["This model missed our pass mark against published processes (70% of each outcome right, and temperatures within 50 K, better than guessing their median and 75% in order). So did an earlier version, whose cases guided its changes. It ran at its own doses, on flat faces, and is fitted to no case, but wasn't built blind to any. Growth counted, self-limited or not, at any temperature that the paper tried, unless one foreign solid stayed favoured. The figures are rev-vdW-DF2's. Its new cases are too few for a pass. Of 6 processes that grew the metal, it grew it in 3, but all of those are just old cases with one more dose. In 6 that grew an oxide or a nitride, it grew no metal, but nothing else either. For 7 precursors, its temperatures of decomposition were a mean 219 K from the published ones (42% of the absolute temperature; +162 K with its sign), or 120 K (23%; +40 K) if their carbon can become graphite, against 85 K for guessing their median. Many of the published ones are only upper bounds, and one is disputed. On the old cases, which are no test of the changes, it grew the metal in 19 of the 24 that did (RPBE in 4, and rev-vdW-DF2 in 2 if every adsorbate crowds every other), and wrongly in 3 of the 11 that didn't. It was off by 78 K (16%; +58 K) in 18 lowest reported temperatures of growth, against 47 K for guessing, and by 267 K (50%; +255 K) in 8 of decomposition, or 126 K (24%; +37 K) with graphite, against 86 K. Temperatures outside 50 to 650 °C count as those ends, and without graphite 9 of the 15 precursors didn't decompose below 650 °C. Most of the processes that grew the metal burn the ligands of Ru, Rh or Ir, and none confirms the model's growth from a chloride, or of a silicide or an aluminide.", "Against the tabulated enthalpies of 26 whole reactions of 12 precursors (halides, carbonyls and RuO₄), for each molecule of precursor, the mean absolute error was 1.57 eV (47% of the mean size) in rev-vdW-DF2, 1.59 (47%) in r²SCAN+rVV10, 1.94 (57%) in optB88-vdW and 1.76 (52%) in RPBE. Every one was too far uphill in every method, so the methods' spread doesn't show this error. VASP repeated three of them in all but RPBE, and was a further 0.05 to 0.36 eV uphill (2% to 13% of the error). In rev-vdW-DF2, 93 differences between them of over 0.3 eV (5.1 on average) were 15% off, and 95% had the right sign. So rev-vdW-DF2 missed our pass mark (0.5 eV and 15%). For 3 that burn two precursors' ligands, the mean absolute error was 5.53 eV (8.9% of the mean size) in rev-vdW-DF2, 4.46 (7.1%) in r²SCAN+rVV10, 5.67 (9.1%) in optB88-vdW and 4.88 (7.8%) in RPBE. So rev-vdW-DF2 missed our pass mark (the same).", "Against 15 barriers of small molecules on Ru, Rh, Ir and NiAl, derived from measurements (three are those of functionals that match molecular beams, one of them RPBE), the mean absolute error was 0.41 eV (46% of the mean size) in rev-vdW-DF2, 0.50 (55%) in r²SCAN+rVV10, 0.35 (39%) in optB88-vdW and 0.16 (18%) in RPBE. On average rev-vdW-DF2 put the 7 from the gas 0.56 eV (77%) too low, the 5 splittings on the surface 0.29 eV (31%) too low and the 3 recombinations 0.28 eV (22%) too high. In rev-vdW-DF2, 29 differences between them of over 0.2 eV (0.87 on average) were 58% off, and 86% had the right sign. So rev-vdW-DF2 missed our pass mark (0.2 eV and 25%, with differences under 50% off and 85% right in sign). RPBE met it. Trends between faces are barely tested. No measured case had a halogen, a precursor or a large ligand, or was on Mo or a silicide.", "Against 9 binding energies of H, O and small molecules on Ru, Rh and Ir, derived from measurements, the mean absolute error was 0.33 eV (29% of the mean size) in rev-vdW-DF2, 0.49 (43%) in r²SCAN+rVV10, 0.33 (29%) in optB88-vdW and 0.29 (25%) in RPBE. In rev-vdW-DF2, all of them were too strong. RPBE's error is mostly that of NH₃ and two alkanes, which it binds too weakly or not at all. In rev-vdW-DF2, 7 differences between them of over 0.2 eV (0.61 on average) were 25% off, and 100% had the right sign. So rev-vdW-DF2 missed our pass mark (0.2 eV and 25%, with differences under 50% off and 85% right in sign). Trends between faces are barely tested. No measured case had a halogen, a precursor or a large ligand, or was on Mo or a compound."], "this_network": {"fragments": 53, "steps": {"with a saddle": 82, "with no saddle on their lowest proposed path": 6, "with an estimated top": 1, "dropped, since a fragment of theirs falls apart by itself": 1}, "layers": 12}, "how_steps_are_given": "Each functional's list is the reaction energy and the barrier (electronic, in eV), and log10 of the rate constant per second at 200, 300 and 400 °C. All are for the bare face, and count from reactants that lie apart, so crowding changes them. A rate is the constant times each reactant's coverage, and a landing's is for one site at its dose's pressure. The bonds and the prefactor are rev-vdW-DF2's, and the prefactor goes with the electronic barrier at 300 °C. The lists of fastest steps rank only scissions, chosen transfers and desorption, and not additions or most other reverse steps, which may be faster.", "cycle": {"simulation": "rev-vdW-DF2's at 400 °C", "outcome": "no growth of Mo, with solid MoF3 favoured", "route": "A closed route for one unit of film, which doesn't run at any useful rate. It's pieced together from the commonest steps in any of that simulation's cycles, with a preference for taking up a co-reactant and for ordinary by-products.", "net": {"reaction": "MoF6(g) + 3 HCOOH(g) → Mo(s) + 3 CO2(g) + 6 HF(g)", "electronic energy, and free energy at 200, 300 and 400 °C with each gas at 1 bar, in eV": {"rev-vdW-DF2": [1.48, -1.86, -2.51, -3.17], "r²SCAN+rVV10": [1.75, -1.59, -2.24, -2.9], "optB88-vdW": [1.77, -1.57, -2.22, -2.88], "RPBE": [0.79, -2.56, -3.21, -3.87]}, "agreement": "The functionals agree on the sign at 300 °C, where they differ by up to 0.99 eV, or 39% of its mean size.", "by_other_methods": {"about": "Enthalpy at 298 K, partly from measurement. The gases and the solid's free atoms are in each method, in Gaussians, with rev-vdW-DF2's vibrations. The atoms condense by their elements' measured enthalpies of sublimation (CRC Handbook, 2000), and a compound forms from its elements in rev-vdW-DF2. It has no spin–orbit coupling, whose lowering of a heavy atom would put deposition further downhill. No rate or simulation uses it. Against the tabulated enthalpies of 12 reductions of gaseous halides and oxides by H₂, the mean absolute error was 0.46 eV (20% of the mean size) in ωB97M-V, 0.55 (23%) in ωB97M(2) and 0.35 (15%) in CCSD(T). So ωB97M-V missed our pass mark (0.5 eV and 15%). On the 26 reactions by which the slabs' methods were checked, the mean absolute error was 0.72 eV (21% of the mean size) in ωB97M-V, 0.85 (25%) in ωB97M(2) and 0.32 (9.4%) in CCSD(T). On the 3 that burn ligands, the mean absolute error was 1.68 eV (2.7% of the mean size) in ωB97M-V, 1.68 (2.7%) in ωB97M(2) and 0.32 (2.1%) in CCSD(T) (on the 1 that gave a value). No scored case had Rh or Ir.", "enthalpy_at_25_°C_eV": {"CCSD(T)": -1.46, "ωB97M-V": -0.84, "ωB97M(2)": -0.66}}}, "doses": [{"dose": "MoF6", "sum": "MoF6(g) → Mo(s) + 6 F*", "steps": [{"step": "MoF6(g) → MoF4* + 2 F*", "note": "No minimum was found for MoF6*, whose pieces stand for it.", "rev-vdW-DF2": [-7.3, 0.0, 3.7, 3.7, 3.7], "r²SCAN+rVV10": [-8.26, 0.0, 3.7, 3.7, 3.7], "optB88-vdW": [-7.39, 0.0, 3.7, 3.7, 3.7], "RPBE": [-5.86, 0.0, 3.7, 3.7, 3.7]}, {"step": "MoF4* → MoF3* + F*", "rev-vdW-DF2": [-0.69, 0.13, 11.6, 11.9, 12.1], "r²SCAN+rVV10": [-0.74, 0.17, 11.2, 11.5, 11.8], "optB88-vdW": [-0.68, 0.14, 11.6, 11.9, 12.0], "RPBE": [-0.84, 0.04, 12.7, 12.7, 12.8], "bonds_at_the_saddle": "Mo–F 2.57 Å", "log10_prefactor": 13.1}, {"step": "MoF3* → MoF2* + F*", "rev-vdW-DF2": [-0.69, 0.1, 12.1, 12.3, 12.5], "r²SCAN+rVV10": [-0.73, 0.13, 11.8, 12.1, 12.2], "optB88-vdW": [-0.69, 0.1, 12.2, 12.4, 12.5], "RPBE": [-0.75, 0.01, 13.0, 13.1, 13.1], "bonds_at_the_saddle": "Mo–F 2.86 Å", "log10_prefactor": 13.2}, {"step": "MoF2* → MoF* + F*", "rev-vdW-DF2": [-0.66, 0.02, 12.5, 12.6, 12.6], "r²SCAN+rVV10": [-0.66, 0.0, 12.9, 12.9, 12.9], "optB88-vdW": [-0.65, 0.03, 12.5, 12.5, 12.5], "RPBE": [-0.87, 0.0, 13.0, 13.1, 13.1], "bonds_at_the_saddle": "Mo–F 2.54 Å", "log10_prefactor": 12.7}, {"step": "MoF* → Mo* + F*", "rev-vdW-DF2": [-0.21, 0.36, 8.7, 9.4, 9.8], "r²SCAN+rVV10": [-0.3, 0.3, 9.4, 9.9, 10.3], "optB88-vdW": [-0.21, 0.36, 8.7, 9.4, 9.9], "RPBE": [-0.1, 0.44, 7.8, 8.6, 9.2], "bonds_at_the_saddle": "Mo–F 2.64 Å", "log10_prefactor": 12.5}, {"step": "Mo* → Mo(s)", "reaction_energy_eV": {"rev-vdW-DF2": -0.52, "r²SCAN+rVV10": -0.58, "optB88-vdW": -0.5, "RPBE": -0.5}}]}, {"dose": "HCOOH", "sum": "3 HCOOH(g) + 6 F* → 3 CO2(g) + 6 HF(g)", "steps": [{"step": "HCOOH(g) → HCOOH*", "times": "3", "rev-vdW-DF2": [-1.76, 0.0, 5.1, 5.0, 5.0], "r²SCAN+rVV10": [-2.05, 0.0, 5.1, 5.0, 5.0], "optB88-vdW": [-1.76, 0.0, 5.1, 5.0, 5.0], "RPBE": [-1.07, 0.0, 5.1, 5.0, 5.0]}, {"step": "HCOOH* + F* → HCOO* + HF*", "times": "3", "rev-vdW-DF2": [0.73, 0.74, 5.8, 6.9, 7.7], "r²SCAN+rVV10": [0.88, 0.88, 4.5, 5.8, 6.8], "optB88-vdW": [0.71, 0.76, 5.6, 6.8, 7.6], "RPBE": [0.61, 1.07, 2.3, 4.0, 5.3], "bonds_at_the_saddle": "O–H 1.25 Å, H–F 1.15 Å", "log10_prefactor": 13.4}, {"step": "HCOO* → CO2* + H*", "times": "3", "rev-vdW-DF2": [-0.43, 0.77, 6.3, 7.4, 8.2], "r²SCAN+rVV10": [-0.53, 0.75, 6.5, 7.6, 8.3], "optB88-vdW": [-0.34, 0.89, 5.0, 6.4, 7.3], "RPBE": [-0.02, 1.21, 1.6, 3.6, 4.9], "bonds_at_the_saddle": "C–H 1.56 Å", "log10_prefactor": 14.2}, {"step": "CO2* → CO2(g)", "times": "3", "rev-vdW-DF2": [2.07, 2.07, -5.6, -1.8, 0.9], "r²SCAN+rVV10": [2.34, 2.34, -8.4, -4.1, -1.1], "optB88-vdW": [2.05, 2.05, -5.3, -1.5, 1.1], "RPBE": [1.08, 1.08, 5.0, 7.0, 8.3], "log10_prefactor": 16.5}, {"step": "F* + H* → HF*", "times": "3", "rev-vdW-DF2": [2.13, 2.24, -9.4, -5.3, -2.5], "r²SCAN+rVV10": [2.36, 2.49, -12.1, -7.6, -4.4], "optB88-vdW": [2.2, 2.32, -10.3, -6.1, -3.1], "RPBE": [2.09, 2.26, -9.7, -5.6, -2.7], "bonds_at_the_saddle": "F–H 1.19 Å", "log10_prefactor": 14.3}, {"step": "HF* → HF(g)", "times": "6", "rev-vdW-DF2": [0.55, 0.55, 8.8, 9.8, 10.5], "r²SCAN+rVV10": [0.67, 0.67, 7.6, 8.8, 9.6], "optB88-vdW": [0.55, 0.55, 8.8, 9.8, 10.5], "RPBE": [0.27, 0.27, 11.8, 12.3, 12.6], "log10_prefactor": 14.7}]}]}, "competing_reactions": {"fastest_steps_of_each_reactant_and_ligand": {"HCOOH*": [{"step": "HCOOH* → HCO* + OH*", "rev-vdW-DF2": [-1.83, 0.24, 10.8, 11.1, 11.4], "r²SCAN+rVV10": [-1.98, 0.25, 10.7, 11.0, 11.3], "optB88-vdW": [-1.85, 0.22, 11.0, 11.3, 11.6], "RPBE": [-1.63, 0.52, 7.7, 8.6, 9.3], "bonds_at_the_saddle": "C–O 1.73 Å", "log10_prefactor": 13.2}, {"step": "HCOOH* → COOH* + H*", "rev-vdW-DF2": [-0.6, 0.31, 10.7, 11.1, 11.4], "r²SCAN+rVV10": [-0.69, 0.3, 10.9, 11.2, 11.5], "optB88-vdW": [-0.58, 0.37, 10.1, 10.6, 10.9], "RPBE": [-0.54, 0.45, 9.2, 9.9, 10.3], "bonds_at_the_saddle": "C–H 1.41 Å", "log10_prefactor": 13.8}, {"step": "HCOOH* → CHOH* + O*", "rev-vdW-DF2": [-1.11, 0.4, 8.9, 9.5, 10.0], "r²SCAN+rVV10": [-1.12, 0.44, 8.4, 9.1, 9.7], "optB88-vdW": [-1.1, 0.39, 8.9, 9.6, 10.0], "RPBE": [-0.76, 0.89, 3.6, 5.2, 6.3], "bonds_at_the_saddle": "O–C 1.80 Å", "log10_prefactor": 13.0}, {"step": "HCOOH* → HCOOH(g)", "rev-vdW-DF2": [1.76, 1.76, -1.1, 2.1, 4.2], "r²SCAN+rVV10": [2.05, 2.05, -4.2, -0.5, 2.1], "optB88-vdW": [1.76, 1.76, -1.1, 2.1, 4.2], "RPBE": [1.07, 1.07, 6.3, 8.2, 9.5], "log10_prefactor": 17.5}]}, "the_precursor_alone": {"about": "One dose and purge of the precursor on the clean face at 400 °C, in rev-vdW-DF2's simulation.", "gases_given_off_less_taken_up_per_nm2": {"MoF6(g)": -6.3, "MoF5(g)": 4.3, "MoF4(g)": 0.008}, "left_on_each_nm2": {"F*": 16}, "doubt": "For its gases to leave at 400 °C, the model's crowding has to weaken their binding: MoF5's by at least 2.1 eV. On a real face they may stay, or react in another way.", "one_of_its_routes": "MoF6(g) → MoF5(g) + F*", "steps": [{"step": "MoF6(g) → MoF4* + 2 F*", "values": "as above"}, {"step": "MoF4* + F* → MoF5*, with no saddle by assumption", "note": "Many starts of MoF5* fell apart as they relaxed on the learned potential PET-MAD, so the simulation lets it split and rejoin with no saddle, beside any path that has one. DFT didn't test that.", "reaction_energy_eV": {"rev-vdW-DF2": 1.45, "r²SCAN+rVV10": 1.57, "optB88-vdW": 1.43, "RPBE": 1.4}}, {"step": "MoF5* → MoF5(g)", "rev-vdW-DF2": [4.74, 4.74, -31.0, -22.4, -16.4], "r²SCAN+rVV10": [5.25, 5.25, -36.4, -26.8, -20.2], "optB88-vdW": [4.81, 4.81, -31.7, -23.0, -16.8], "RPBE": [3.26, 3.26, -15.2, -9.3, -5.2], "log10_prefactor": 19.3}]}, "by_thermodynamics": {"about": "Each reactant's most favourable overall reaction by itself or with the film, whatever its rate, among the calculated solids and this network's gases, by rev-vdW-DF2's free energy at 300 °C.", "MoF6": "none", "HCOOH": {"reaction": "3 Mo(s) + HCOOH(g) → Mo2C(s) + MoO2(s) + H2(g)", "electronic energy, and free energy at 200, 300 and 400 °C with each gas at 1 bar, in eV": {"rev-vdW-DF2": [-2.92, -2.76, -2.68, -2.61], "r²SCAN+rVV10": [-3.05, -2.89, -2.81, -2.74], "optB88-vdW": [-3.18, -3.03, -2.95, -2.87], "RPBE": [-1.71, -1.56, -1.48, -1.4]}, "agreement": "The functionals agree on the sign at 300 °C, where they differ by up to 1.47 eV, or 59% of its mean size."}}, "decomposition_in_the_gas": {"method": "Single points in Gaussian bases in our DFT code, on PBE0-D3(BJ) structures, for the single steps that a search with the learned potential OrbMol-v2 found likeliest. Saddles have transition-state theory's rates, and bonds that break without one a ceiling, from rejoining at every collision. The rates are for 10 Pa of the vapour in 100 Pa of N2, and are forward ones alone, so less is lost where the products rejoin. Surfaces, chains and routes of several steps aren't counted, and can be far faster. Against 5 measured rates of silanes' and aluminium alkyls' eliminations at high pressure, the rates were off by a mean factor of 18.1 in ωB97M-V, 19.8 in PBE0-D3(BJ) and 86.0 in r²SCAN-D4. As free-energy barriers, in ωB97M-V, 8 differences between them of over 0.2 eV (0.68 on average) were 29% off, and 100% had the right sign. So ωB97M-V missed our pass mark (tenfold, with differences under 50% off and 85% right in sign). No transition metal's rate was checked, nor the slowing at low pressure. These rates aren't in the simulation.", "MoF6": {"fastest_at_400_°C": "MoF6 → MoF5 + F", "log10 of a ceiling on the calculated channels' forward rate per second at 200, 300 and 400 °C": {"ωB97M-V": [-19.4, -12.8, -8.2], "PBE0-D3(BJ)": [-20.0, -13.2, -8.6], "r²SCAN-D4": [-26.0, -18.2, -12.8], "ωB97M(2)": [-21.4, -14.5, -9.6], "CCSD(T)": [-19.9, -13.2, -8.6]}}, "HCOOH": {"fastest_at_400_°C": "HCOOH → H2O + CO", "log10 of the calculated channels' forward rate per second at 200, 300 and 400 °C": {"ωB97M-V": [-18.4, -13.1, -9.4], "PBE0-D3(BJ)": [-18.0, -12.8, -9.1], "r²SCAN-D4": [-16.7, -11.7, -8.2], "ωB97M(2)": [-18.3, -13.0, -9.3], "CCSD(T)": [-18.4, -13.1, -9.3]}}}}, "simulated_growth": {"about": "Simulated every 25 °C. Growth is the metal's atoms a nm² in the last cycle, and counts from 0.15. It's unlimited, as in chemical vapour deposition, if it's over 30 or if a dose of the precursor by itself still deposits over a quarter as much after 200 to 1,900 s of it, on the shared steps, which lack any traps or routes that this cycle's add. That deposit may then still be changing, by tenfold or more. What one reactant deposits otherwise is named at about that share, and etching is a net loss of the metal. Such rates assume an endless supply of gas. Self-limited growth needn't be saturated, since the cycle may clear the residues that stop a reactant by itself. A window is where growth is self-limited, the metal's share of the deposit is within 9 at.% of the film's, the precursor doesn't go on depositing with its residues, and no foreign solid is named. One is named only if it's favoured at the end of every dose (in unlimited growth, of the precursor's), among the elements and the incomplete set of compounds, nearly all binary, that were calculated. The face also has to hold over one atom a nm² of each of its foreign elements, even if only in whole ligands, so a solid may be favoured within a window too. Of several, the one that gains most for each of its atoms is named, though another may be more stable. Where the cycles swing, and no solid passes that test in all of them, one that passes it in over half of them is named. All four functionals put every checked deposition from a halide, a carbonyl or RuO4 too far uphill, by about half of its enthalpy's mean size, so a lack of growth, or etching, may be false even where they agree.", "doubt": "In the model all sites are alike, and each fragment and top has the best place that was found, so on this face every site can act as the step's edge, and the terraces have no paths of their own.", "rev-vdW-DF2": {"outcomes": {"50 to 400 °C": "no growth of Mo, with solid MoF3 favoured", "425 °C": "no growth of Mo", "450 to 650 °C": "etching"}, "°C": [100, 150, 200, 250, 300, 350, 400], "Mo in a cycle": [0, 0, 0, 0, 0, 0, -0.0052], "Mo from the precursor alone": [0, 0, 0, 0, 0, 0, 0], "at_400_°C_where_the_cycles_give_no_growth": {"left_on_each_nm2": {"F*": 16}}}, "r²SCAN+rVV10": {"outcomes": {"50 to 400 °C": "no growth of Mo, with solid MoF3 favoured", "425 °C": "no growth of Mo", "450 to 525 °C": "etching", "550 to 650 °C": "etching, with solid MoO2 favoured"}, "°C": [100, 150, 200, 250, 300, 350, 400], "Mo in a cycle": [0, 0, 0, 0, 0, 0, 0], "Mo from the precursor alone": [0, 0, 0, 0, 0, 0, 0], "where_the_layer_swings_from_cycle_to_cycle_so_that_the_last_ones'_mean_is_given": "450 to 475 °C", "at_400_°C_where_the_cycles_give_no_growth": {"left_on_each_nm2": {"F*": 16}}}, "optB88-vdW": {"outcomes": {"50 to 400 °C": "no growth of Mo, with solid MoF3 favoured", "425 °C": "no growth of Mo", "450 °C": "etching", "475 to 550 °C": "etching, with solid MoO2 favoured", "575 to 650 °C": "etching"}, "°C": [100, 150, 200, 250, 300, 350, 400], "Mo in a cycle": [0, 0, 0, 0, 0, 0, 0], "Mo from the precursor alone": [0, 0, 0, 0, 0, 0, 0], "at_400_°C_where_the_cycles_give_no_growth": {"left_on_each_nm2": {"F*": 16}}}, "RPBE": {"outcomes": {"50 to 225 °C": "no growth of Mo, with solid MoF3 favoured", "250 to 650 °C": "etching"}, "°C": [100, 150, 200, 250, 300, 350, 400], "Mo in a cycle": [0, 0, 0, -0.51, -1.0, -26, -48000], "Mo from the precursor alone": [0, 0, 0, -0.02, -1.0, -26, -48000], "at_225_°C_where_the_cycles_give_no_growth": {"left_on_each_nm2": {"F*": 13}}}, "rev-vdW-DF2, if every adsorbate crowds every other": {"50 to 400 °C": "no growth of Mo, with solid MoF3 favoured", "425 °C": "no growth of Mo", "450 to 650 °C": "etching"}, "rev-vdW-DF2, if a metal atom can join or leave the film with one halogen, as at a kink": {"50 to 300 °C": "no growth of Mo, with solid MoF3 favoured", "325 °C": "etching, with solid MoF3 favoured", "350 to 650 °C": "etching"}}, "one_simulated_cycle": {"about": "Cycle 100 of rev-vdW-DF2's simulation at 400 °C, on each nm². Only the largest amounts are given.", "doses": [{"dose": "MoF6", "gases_given_off_less_taken_up": {"MoF6(g)": -0.31, "MoF5(g)": 0.31}, "left_after_its_purge": {"F*": 16}}, {"dose": "HCOOH", "gases_given_off_less_taken_up": {"HF(g)": 0.29, "HCOOH(g)": -0.14, "CO2(g)": 0.14}, "left_after_its_purge": {"F*": 16}}]}, "simulated_window_up_to_400_°C": {"rev-vdW-DF2": "none", "r²SCAN+rVV10": "none", "optB88-vdW": "none", "RPBE": "none", "agreement": "No functional has one.", "rev-vdW-DF2, if every adsorbate crowds every other": "none", "rev-vdW-DF2, if a metal atom can join or leave the film with one halogen, as at a kink": "none"}}